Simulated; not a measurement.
{"material": "SnP3", "space_group": "R-3m (166)", "method": "Plane-wave PAW DFT in our DFT code, on a perfect, fully ordered crystal, which may really be disordered, or stable only at another pressure or temperature. The main method, r²SCAN, relaxed it at 0 K within its space group, and searched its primitive cell for a lower electronic or magnetic state. Its Fermi surface is in r²SCAN, PBEsol, LAK (the meta-GGA of Lebeda, Aschebrock and Kümmel), HSE06 and r²SCAN with spin–orbit coupling, all from that structure and any moments, with no further search. Spin–orbit coupling is left out unless it's named. The interpolated bands were cut into sheets at a row of energies, for a thermal mean at 295 K, and Chambers's formula was summed over the electrons' semiclassical orbits on them, without magnetic breakdown. Except in any section on phonons, the scattering isn't calculated. Every state is assumed to have either the same mean free path λ or the same relaxation time, whose size then cancels from the weak-field Hall coefficient.", "definitions": "The Hall tensor R is that of E = (R B) × J, and is negative for electrons. Its mean is a third of its trace. The Hall density is 1/|eR|, from that mean, and counts the carriers only for a single round pocket. ρλ is the resistivity times an equal path, and its mean is that of the mean conductivity. The Hall mobility is the size of the mean R over the mean resistivity, so in an anisotropic metal it mixes directions. It's left out where the anisotropy is extreme, or puts it above the mobility for every choice of axes. The ballistic conductance is per area of the named plane. x lies along a, y in the plane of a and b, and z at right angles to both.", "tests": "Our tests, as shares of a Hall tensor's largest component (or of 0.5e-10 m³/C, if that is more), for assumed scattering: in the main method, finer meshes and sheets moved about 4,000 metals' tensors at 0 K by a median 0.3%, about one in 100 by over 10%, and the worst by 56%. Our own sum over the triangles stands in for the orbits where the usual sheets failed, where ρλ differs over tenfold between directions, or where the tensors at 0 and 295 K lie very far apart. In PBEsol, VASP with BoltzTraP2 repeated 131 cells of up to 8 atoms within a median 2.5% for equal paths and 5% for equal times, though a tenth were over about 20% off, and the worst 73%. The finer settings moved the mean transverse magnetoresistance at 100 T nm by a median 0.3% of itself and up to 20%, where it's over 0.001%. HSE06's k-mesh is twice as coarse as the others', and neither it nor the phonons' meshes were tested.", "lab_check": "Our Hall coefficients missed their lab check, which was fixed beforehand for equal paths. In 15 nonmagnetic compounds at room temperature, two of them silicides and none an aluminide, the main method's differed from the measured ones by a median 59%, with one sign wrong, and 5 of 14 elements' signs were wrong too. For equal times the compounds' differed by 57%, with no sign wrong. With the phonons' own scattering they differed by 39%, with no sign wrong, in the 14 that gave a value. Most of the measurements are of films or were read off figures, and three doubtful ones were left out. Other studies of three of our worst misses, which we looked for only afterwards, differ from those used by up to tenfold and lie nearer to ours, so these figures may overstate our errors up to twofold.", "series": ["The P–Sn system: Hall coefficients", "Crystals in R-3m with 6 P and 2 X in the primitive cell: Hall coefficients"], "with_the_phonons'_scattering": {"method": "The linearised Boltzmann equation was solved at 295 K, at each functional's own 0 K lattice and without spin–orbit coupling, with harmonic phonons and their couplings from density-functional perturbation theory. It leaves out thermal expansion, anharmonicity, defects and all other scattering. The mean free path is ρλ over the resistivity, averaged over three axes.", "by_method": {"r²SCAN": {"Hall_coefficient_1e-10_m3_C": {"field along a": -10.2, "field along c": -6.88, "mean": -9.09}, "resistivity_uohm_cm": {"along a": 37.6, "along c": 17.0, "mean": 26.8}, "mean_free_path_nm": 9.85, "Hall_mobility_cm2_V_s": 34.0, "cell_lengths_A": [7.401, 7.401, 10.77]}}, "the_resistivity's_lab_check": "This method missed its lab check. At room temperature the main method differed from the measured phonon-limited resistivities of 10 compounds by a factor of 1.6 on average (7 too low). Studies of one compound can differ by 70%. It differed from 16 less certain values, most of which include defects' resistance, by a factor of 1.9 on average (15 too low)."}, "Hall_coefficient_at_295_K_for_assumed_scattering_1e-10_m3_C": {"r²SCAN": {"equal_mean_free_paths": {"field along a": -3.22, "field along c": -0.422, "mean": -2.29}, "equal_relaxation_times": {"field along a": -8.17, "field along c": -5.29, "mean": -7.21}}, "PBEsol": {"equal_mean_free_paths": {"field along a": -3.1, "field along c": -0.843, "mean": -2.35}, "equal_relaxation_times": {"field along a": -7.9, "field along c": -4.98, "mean": -6.93}}, "LAK": {"equal_mean_free_paths": {"field along a": -3.3, "field along c": -0.12, "mean": -2.24}, "equal_relaxation_times": {"field along a": -8.31, "field along c": -5.52, "mean": -7.38}}, "HSE06": {"equal_mean_free_paths": {"field along a": -3.23, "field along c": -0.554, "mean": -2.34}, "equal_relaxation_times": {"field along a": -8.0, "field along c": -5.36, "mean": -7.12}}, "r²SCAN with spin–orbit coupling": {"equal_mean_free_paths": {"field along a": -3.21, "field along c": -0.427, "mean": -2.28}, "equal_relaxation_times": {"field along a": -8.19, "field along c": -5.3, "mean": -7.23}}}, "its_mean_for_equal_paths": {"sign": "All 5 methods with a value have it negative, though they share that assumption.", "range_across_methods_1e-10_m3_C": 0.11, "as_percent_of_their_mean_size": 4.8}, "from_that_mean": {"r²SCAN": {"sign": "as of electrons", "Hall_density_1e22_per_cm3": 2.73, "Hall_density_per_atom": 0.582, "Hall_mobility_for_each_nm_of_path_cm2_V_s": 0.837}, "PBEsol": {"sign": "as of electrons", "Hall_density_1e22_per_cm3": 2.66, "Hall_density_per_atom": 0.566, "Hall_mobility_for_each_nm_of_path_cm2_V_s": 0.883}, "LAK": {"sign": "as of electrons", "Hall_density_1e22_per_cm3": 2.79, "Hall_density_per_atom": 0.594, "Hall_mobility_for_each_nm_of_path_cm2_V_s": 0.806}, "HSE06": {"sign": "as of electrons", "Hall_density_1e22_per_cm3": 2.67, "Hall_density_per_atom": 0.568, "Hall_mobility_for_each_nm_of_path_cm2_V_s": 0.859}, "r²SCAN with spin–orbit coupling": {"sign": "as of electrons", "Hall_density_1e22_per_cm3": 2.74, "Hall_density_per_atom": 0.583, "Hall_mobility_for_each_nm_of_path_cm2_V_s": 0.834}}, "by_band_in_r²SCAN_for_equal_paths": {"about": "The bands near the Fermi level, upwards in energy, but for those with next to no part. Two that a screw axis sticks together on a face of the zone count as one.", "bands": [{"percent_of_the_conductivity": 53.4, "part_of_the_mean_Hall_coefficient_1e-10_m3_C": 2.13}, {"percent_of_the_conductivity": 46.6, "part_of_the_mean_Hall_coefficient_1e-10_m3_C": -4.42}]}, "magnetoresistance": {"about": "The rise of the resistivity in a field, in % and to no finer than 0.001, for equal paths. It depends only on the field times the path. A mean is over fields and currents along x, y and z. These values have no lab check.", "transverse_mean": {"r²SCAN": {"100 T nm": 0.51, "1000 T nm": 21.0}, "PBEsol": {"100 T nm": 0.61, "1000 T nm": 24.0}, "LAK": {"100 T nm": 0.4, "1000 T nm": 18.0}, "HSE06": {"100 T nm": 0.46, "1000 T nm": 20.0}, "r²SCAN with spin–orbit coupling": {"100 T nm": 0.51, "1000 T nm": 21.0}}, "longitudinal_mean": {"r²SCAN": {"100 T nm": 0.3, "1000 T nm": 15.0}, "PBEsol": {"100 T nm": 0.34, "1000 T nm": 15.0}, "LAK": {"100 T nm": 0.26, "1000 T nm": 14.0}, "HSE06": {"100 T nm": 0.28, "1000 T nm": 14.0}, "r²SCAN with spin–orbit coupling": {"100 T nm": 0.3, "1000 T nm": 15.0}}, "in_r²SCAN_at_100_T_nm": {"field along x": {"current along x": 0.37, "current along y": 0.78, "current along z": 0.22}, "field along y": {"current along x": 0.78, "current along y": 0.38, "current along z": 0.22}, "field along z": {"current along x": 0.52, "current along y": 0.52, "current along z": 0.14}}}, "Fermi_surface": {"r²SCAN": {"rho_lambda_1e-16_ohm_m2": {"along a": 33.8, "along c": 19.7, "mean": 27.3}, "mean_speed_1e5_m_s": 7.6, "ballistic_conductance_1e15_S_m2": {"(0001)": 0.337, "(10-10)": 0.238, "(11-20)": 0.244, "(10-11)": 0.262}}, "PBEsol": {"rho_lambda_1e-16_ohm_m2": {"along a": 32.1, "along c": 19.8, "mean": 26.6}, "mean_speed_1e5_m_s": 7.14, "ballistic_conductance_1e15_S_m2": {"(0001)": 0.341, "(10-10)": 0.25, "(11-20)": 0.255, "(10-11)": 0.263}}, "LAK": {"rho_lambda_1e-16_ohm_m2": {"along a": 35.0, "along c": 19.7, "mean": 27.8}, "mean_speed_1e5_m_s": 7.78, "ballistic_conductance_1e15_S_m2": {"(0001)": 0.334, "(10-10)": 0.231, "(11-20)": 0.236, "(10-11)": 0.261}}, "HSE06": {"rho_lambda_1e-16_ohm_m2": {"along a": 33.7, "along c": 19.7, "mean": 27.2}, "mean_speed_1e5_m_s": 8.4, "ballistic_conductance_1e15_S_m2": {"(0001)": 0.337, "(10-10)": 0.239, "(11-20)": 0.245, "(10-11)": 0.263}}, "r²SCAN with spin–orbit coupling": {"rho_lambda_1e-16_ohm_m2": {"along a": 33.9, "along c": 19.7, "mean": 27.3}, "mean_speed_1e5_m_s": 7.57, "ballistic_conductance_1e15_S_m2": {"(0001)": 0.337, "(10-10)": 0.238, "(11-20)": 0.244, "(10-11)": 0.261}}}, "at_0_K": {"Hall_coefficient_1e-10_m3_C": {"r²SCAN": {"equal_mean_free_paths": {"field along a": -3.21, "field along c": -0.418, "mean": -2.28}, "equal_relaxation_times": {"field along a": -8.15, "field along c": -5.25, "mean": -7.18}}}, "largest_change_of_a_component_with_finer_meshes_and_sheets_in_r²SCAN": {"equal_mean_free_paths": {"1e-10_m3_C": 0.002, "percent_of_the_largest_component": 0.1}, "equal_relaxation_times": {"1e-10_m3_C": 0.005, "percent_of_the_largest_component": 0.1}}}, "copper_calculated_likewise": {"Hall_coefficient_at_295_K_1e-10_m3_C": {"with_the_phonons'_scattering": {"r²SCAN": -0.399, "PBEsol": -0.389, "RPBE": -0.477}, "equal_mean_free_paths": {"r²SCAN": -0.357, "PBEsol": -0.358, "LAK": -0.35, "HSE06": -0.375}, "equal_relaxation_times": {"r²SCAN": -0.452, "PBEsol": -0.453, "LAK": -0.444, "HSE06": -0.472}}, "transverse_magnetoresistance_at_100_T_nm_percent": {"r²SCAN": 0.027, "PBEsol": 0.027, "LAK": 0.027, "HSE06": 0.028}}, "structure_in_r²SCAN": {"conventional_cell": {"lengths_A": [7.4014, 7.4014, 10.7704], "angles_deg": [90.0, 90.0, 120.0]}, "primitive_vectors_A": [[3.7007, 2.1366, 3.5901], [-3.7007, 2.1366, 3.5901], [0.0, -4.2732, 3.5901]], "fractional_sites": [["Sn", 0.2456, 0.2456, 0.2456], ["Sn", 0.7544, 0.7544, 0.7544], ["P", 0.7012, 0.2418, 0.7012], ["P", 0.7012, 0.7012, 0.2418], ["P", 0.2418, 0.7012, 0.7012], ["P", 0.2988, 0.7582, 0.2988], ["P", 0.7582, 0.2988, 0.2988], ["P", 0.2988, 0.2988, 0.7582]]}, "run_times": ["r²SCAN relaxation of the crystal, with a search for lower electronic states, in our DFT code (8 atoms): 83 s on 32 vCPUs (Intel Xeon).", "r²SCAN Fermi sheets at 295 K, with their orbits in a magnetic field, in our DFT code (8 atoms): 48 s on 16 vCPUs (AMD EPYC 9755).", "r²SCAN Fermi sheets at 0 K, with their orbits in a magnetic field, in our DFT code, 2 runs (8 atoms): 13 to 22 s each on 16 vCPUs (AMD EPYC, Intel Xeon).", "PBEsol Fermi sheets at 295 K, with their orbits in a magnetic field, in our DFT code (8 atoms): 14 s on 16 vCPUs (AMD EPYC).", "LAK Fermi sheets at 295 K, with their orbits in a magnetic field, in our DFT code (8 atoms): 57 s on 16 vCPUs (Intel Xeon).", "HSE06 Fermi sheets at 295 K, with their orbits in a magnetic field, in our DFT code (8 atoms): 78 s on 16 vCPUs (Intel Xeon).", "r²SCAN with spin–orbit coupling Fermi sheets at 295 K, with their orbits in a magnetic field, in our DFT code (8 atoms): 120 s on 16 vCPUs (Intel Xeon).", "r²SCAN phonons and their Hall coefficient, in our DFT code (8 atoms): 1,780 s on 32 vCPUs (Intel Xeon)."]}